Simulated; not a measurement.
{"formula": "Ba5LaPd4", "space_group": "C2/m", "property": "plasma frequency and Fermi velocity", "method": {"name": "r²SCAN", "program": "The DFT code and BoltzTraP2 26.3.1", "known_error": "In our tests on 28 metals, its plasma frequencies missed the measured ones by 13% in the median and were mostly too high, most of all in the magnets Fe and FeSn, at 1.7 and 2.6 times the measured."}, "notes": ["BoltzTraP2 interpolated the bands from 1171 irreducible k-points. The sums over the Fermi surface are at 300 K, without spin–orbit coupling. The plasma frequency is Drude's, unscreened. All electrons are taken to have one mean free path λ, which isn't calculated. Correlations that make electrons heavier are left out."], "structure": {"cell": {"a": 19.682, "b": 4.536, "c": 8.937, "beta": 103.79}, "sites": [["Ba", "2a", 0, 0, 0], ["Ba", "4i", 0.3334, 0, 0.6543], ["Ba", "4i", 0.3399, 0, 0.1811], ["La", "2c", 0, 0, 0.5], ["Pd", "4i", 0.1592, 0, 0.583], ["Pd", "4i", 0.498, 0, 0.7281]], "relaxed_in": "r²SCAN", "starting_structure": "a calculated one from the Alexandria database"}, "values": {"plasma_frequency_eV": 2.38, "rms_fermi_velocity_1e5_m_per_s": 3.95, "resistivity_times_mean_free_path_1e-16_ohm_m2": 36.3, "lowest_plasma_frequency_eV": 2.31, "highest_plasma_frequency_eV": 2.46, "resistivity_times_mean_free_path_along_best_axis_1e-16_ohm_m2": 33.6, "resistivity_times_mean_free_path_along_worst_axis_1e-16_ohm_m2": 39.7}, "ground_state": {"method": "r²SCAN", "program": "dft", "energy_above_hull_meV_per_atom": 45, "magnetic_order": "none"}, "notes_on_the_results": {"notes": ["The plasma frequency is 2.46 eV at 15° from the normal to the bc plane, 2.36 at 15° from c and 2.31 along b, with a root mean square of 2.38. On their own k-mesh, these sums have 0.54 states per eV and atom at the Fermi level.", "The resistivity times λ is 33.6 × 10⁻¹⁶ Ω m² at 8° from the normal to the bc plane, 36.2 at 8° from c and 39.7 along b, with a harmonic mean of 36.3."]}, "run_times": {"this_property": ["r²SCAN single point with band energies, 7 runs (10 atoms, 135 k-points): from 12 s (bands at 58 k-points) to 57 s (bands at 1,171 k-points) on 16 vCPUs (AMD EPYC), summing to 3.0 min.", "BoltzTraP2, band interpolation and Boltzmann transport, 4 runs (10 atoms): from 3 s (5 bands, 58 irreducible k-points) to 7 s (6 bands, 1,171 irreducible k-points) on 4 vCPUs (AMD EPYC), summing to 17 s.", "Together these used 48 vCPU-minutes."]}}